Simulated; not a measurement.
{"formula": "LaAg5F8", "space_group": "I-4m2", "property": "elastic stiffness", "method": {"name": "r²SCAN, from the stresses under strains of about 1% with the atoms relaxed, at 0 K", "program": "dft", "known_error": "In our tests of r²SCAN on semiconductors and insulators without moments, the bulk modulus was typically 6% from the measured one (167 crystals), and the shear modulus 4%, mostly too high (57)."}, "notes": ["The constants are the independent ones, in Voigt's notation, with x along a and y in the plane of a and b.", "The first three moduli are a polycrystal's, as Hill's means of Reuss's and Voigt's bounds, and they give the sound speeds and the Debye temperature. The hydrostatic bulk modulus is a single crystal's, in the limit of zero pressure. The minimum conductivity is Cahill's estimate of what vibrations alone would carry in the same solid fully disordered, at high temperature, and isn't the crystal's.", "An elastically stable crystal can still have unstable vibrations.", "The remaining notes are on the crystal's structure and ground state.", "r²SCAN puts Cu's and Ag's filled d levels too high, so such a compound's gap is typically 1 to 2 eV too narrow, and can close."], "caution": "Some of these results are doubtful; see the notes after them.", "values": {"bulk_modulus_GPa": 75.3, "shear_modulus_GPa": 8.7, "young_modulus_GPa": 25.2, "poisson_ratio": 0.44, "elastically_stable": true, "elastic_constants_GPa": {"C11": 86.2, "C12": 60.7, "C13": 69.6, "C33": 124, "C44": 4.6, "C66": 9.0}, "density_g_per_cm3": 6.45, "hydrostatic_bulk_modulus_GPa": 73.1, "bulk_modulus_bounds_GPa": [73.1, 77.4], "shear_modulus_bounds_GPa": [7.4, 10.1], "universal_anisotropy_index": 1.9, "bulk_over_shear_modulus": 8.64, "young_moduli_along_x_y_z_GPa": [37.2, 37.2, 58.0], "linear_compressibilities_along_x_y_z_per_TPa": [6.38, 6.38, 0.9], "longitudinal_sound_speed_km_per_s": 3.67, "transverse_sound_speed_km_per_s": 1.16, "mean_sound_speed_km_per_s": 1.32, "debye_temperature_K": 159, "minimum_lattice_thermal_conductivity_W_per_m_K": 0.54}, "structure": {"cell": {"a": 7.572, "c": 7.46}, "sites": [["Ag", "2a", 0, 0, 0], ["Ag", "8i", 0.2474, 0, 0.3272], ["La", "2c", 0, 0.5, 0.25], ["F", "8i", 0.2014, 0, 0.6492], ["F", "8i", 0.3133, 0, 0.0197]], "relaxed_in": "r²SCAN", "starting_structure": "a calculated one from the Alexandria database"}, "ground_state": {"method": "r²SCAN", "program": "dft", "energy_above_hull_meV_per_atom": 41, "magnetic_order": "none"}, "notes_on_the_results": {"notes": ["The crystal is so anisotropic that its polycrystal's shear modulus, and what follows from that, is only a rough guide."]}, "run_times": {"this_property": ["r²SCAN relaxation in a fixed cell for the elastic constants, 5 runs (14 atoms, 5×5×5 k-mesh): from 12 s (2 steps) to 31 s (5 steps) on 16 vCPUs (AMD EPYC), summing to 2.0 min."]}}